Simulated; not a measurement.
{"formula": "CuAu5Si", "space_group": "P4/mmm", "property": "relaxed structure and formation energy", "method": {"name": "r²SCAN", "program": "our DFT code", "known_error": "On alloys and other crystals with few anions or none in our tests, it missed measured formation enthalpies by 0.05 eV per atom and volumes by 1.5% on average. Its competing phases and elements may have used any of our builds. Put on one zero, their energies agreed within 0.13 meV per atom in nine of ten, but about one magnetic run in fifty ended in another state."}, "notes": ["A learned potential took the relaxation's first steps, and DFT finished it. No distortion of lower symmetry was looked for, except any that an order of spins or orbitals brings, so the crystal may be unstable against one.", "The values with spin–orbit coupling rest on a further run, with no atom moved. All the others leave it out. In our tests on six compounds, our DFT code and VASP differed by 0.01 eV per atom on average in the coupling's effect on the formation energy.", "The hull is built from a list of measured and predicted phases of these elements, in the same method. Most of those were relaxed by a learned potential and then loosely by DFT, which in a few left the potential's cell as it was.", "In our tests the cohesive energies of 22 transition metals missed by 0.4 eV per atom on average, and a compound carries its elements' errors in proportion.", "The states at the Fermi level are averaged over about 0.1 eV.", "A label such as Au1 counts that element's sites, in the structure's order.", "The formation energy is relative to fcc Cu, fcc Au and diamond Si.", "Our list of phases has no other structure of this formula, so none was compared."], "structure": {"cell": {"a": 4.145, "c": 6.859}, "sites": [["Cu", "1a", 0, 0, 0], ["Au", "1c", 0.5, 0.5, 0], ["Au", "4i", 0, 0.5, 0.2837], ["Si", "1d", 0.5, 0.5, 0.5]], "relaxed_in": "r²SCAN", "before_relaxation": {"source": "a calculated one from the Open Quantum Materials Database", "space_group": "P4/mmm", "cell": {"a": 4.179, "c": 6.959}, "sites": [["Cu", "1a", 0, 0, 0], ["Au", "1c", 0.5, 0.5, 0], ["Au", "4i", 0, 0.5, 0.2835], ["Si", "1d", 0.5, 0.5, 0.5]]}}, "values": {"formation_energy_eV_per_atom": 0.002, "energy_above_hull_meV_per_atom": 33, "cohesive_energy_eV_per_atom": 3.67, "band_gap_eV": 0.0, "states_at_fermi_level_per_eV_per_atom": 0.29, "unenhanced_sommerfeld_coefficient_mJ_per_K2_per_mol_of_atoms": 0.69, "density_g_per_cm3": 15.17, "volume_Å3_per_atom": 16.83, "magnetic_order": "none", "formation_energy_with_spin_orbit_eV_per_atom": -0.01, "band_gap_with_spin_orbit_eV": 0.0, "states_at_fermi_level_with_spin_orbit_per_eV_per_atom": 0.3, "dimensions_of_bonding": 3, "is_polar": false, "nearest_neighbours_Å": {"Au–Si": 2.55, "Au–Au": 2.84, "Cu–Au": 2.84}, "neighbours": {"Cu": "12 Au (8 at 2.84 and 4 at 2.93 Å) [cuboctahedron]", "Au1": "8 Au at 2.84 Å and 4 Cu at 2.93 Å [cuboctahedron]", "Au2": "2 Si at 2.55 Å (109° apart), 2 Cu at 2.84 Å and 7 Au (2 at 2.84, 4 at 2.93 and 1 at 2.97 Å)", "Si": "8 Au at 2.55 Å [cube]"}, "lowest_mixture_of_other_formulas": [{"formula": "Au4Si", "space_group": "I-42m", "share_of_atoms": 0.655, "formation_energy_eV_per_atom": -0.019, "structure_is_from": "OQMD"}, {"formula": "CuAu2", "space_group": "I4/mmm", "share_of_atoms": 0.286, "formation_energy_eV_per_atom": -0.046, "structure_is_from": "Alexandria"}, {"formula": "Cu4Si", "space_group": "P2_13", "share_of_atoms": 0.059, "formation_energy_eV_per_atom": -0.081, "structure_is_from": "our own calculations"}], "energy_above_that_mixture_meV_per_atom": 33}, "notes_on_the_results": {"notes": ["The relaxed crystal is itself among the listed phases, one from OQMD.", "No lower state came from starting with parallel spins."]}, "run_times": {"relaxation_and_ground_state": ["The learned potential PET-MAD, first guess at the structure, which DFT may not use (7 atoms): 12 s on 4 vCPUs (AMD EPYC).", "Our DFT code, r²SCAN single point, 5 runs (7 atoms): from 7 s (294 k-points, light settings) to 14 s (720 k-points) on 4 vCPUs (AMD EPYC), summing to 53 s.", "Our DFT code, r²SCAN relaxation (7 atoms, 384 k-points, 6 steps): 18 s on 4 vCPUs (AMD EPYC).", "Our DFT code, r²SCAN single point with band energies (7 atoms, 384 k-points, bands at 186 k-points): 18 s on 4 vCPUs (AMD EPYC).", "Our DFT code, r²SCAN single point with density of states (7 atoms, 245 k-points, 1,960-point k-mesh for the density of states): 15 s on 4 vCPUs (AMD EPYC).", "Our DFT code, r²SCAN+SOC single point with density of states (7 atoms, 245 k-points, 1,960-point k-mesh for the density of states): 21 s on 16 vCPUs (AMD EPYC).", "Together these used 13 vCPU-minutes."]}}